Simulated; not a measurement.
{"formula": "BaGa2Ge2O8", "space_group": "P2_1/c", "property": "point defect", "of": {"defect": "O vacancy", "site": ["O", "4e", 0.006, 0.0771, 0.3027]}, "method": {"name": "DD-RSH-CAM supercell at one k-point, with the atoms held where r²SCAN left them after a search in PBEsol, and corrected for its size", "program": "VASP 6.6.1, with our DFT code for the band gap and the permittivities, and pydefect 0.10.1 for the correction", "known_error": "Seven anion vacancies' levels were 0.2 eV from measured ones on average."}, "notes": ["Only the nearest neighbours are listed, so longer bonds may be left out.", "In our tests on nine oxides of Zn, Cd or main-group metals, DD-RSH-CAM's gap was always wider than the measured one, by 0.7 eV on average. So this gap may be too wide, and levels may lie nearer one edge or both than is given.", "The remaining notes are on the crystal's structure and ground state.", "The gap in r²SCAN is typically 20 to 30% too narrow, by our tests."], "caution": "Some of these results are doubtful; see the notes after them.", "values": {"host_band_gap_eV": 7.81, "stable_charges": [2, 0], "further_charges_may_be_stable": true, "transition_levels": [{"charges": "+2/0", "above_valence_band_eV": 4.05, "below_conduction_band_eV": 3.76}]}, "structure": {"cell": {"a": 8.794, "b": 9.954, "c": 9.372, "beta": 90.32}, "sites": [["Ba", "4e", 0.2499, 0.0879, 0.1087], ["Ga", "4e", 0.0712, 0.6919, 0.0615], ["Ga", "4e", 0.4328, 0.0798, 0.7288], ["Ge", "4e", 0.0628, 0.0835, 0.7355], ["Ge", "4e", 0.4386, 0.6961, 0.065], ["O", "4e", 0.006, 0.0771, 0.3027], ["O", "4e", 0.0587, 0.6336, 0.6257], ["O", "4e", 0.0629, 0.1916, 0.5898], ["O", "4e", 0.2447, 0.0879, 0.8137], ["O", "4e", 0.2609, 0.6433, 0.0065], ["O", "4e", 0.4297, 0.1906, 0.5746], ["O", "4e", 0.4411, 0.6363, 0.624], ["O", "4e", 0.4928, 0.0896, 0.2992]], "relaxed_in": "r²SCAN", "starting_structure": "a measured one from the Crystallography Open Database"}, "ground_state": {"method": "r²SCAN", "program": "our DFT code", "energy_above_hull_meV_per_atom": 0, "magnetic_order": "none"}, "notes_on_the_results": {"notes": ["Charges from +2 to 0 were calculated, in a supercell of 104 atoms whose images lie 12.8 Å apart. There, at one mean-value k-point, away from Γ, VASP relaxed ten defect structures with PBEsol, and then, with r²SCAN, the best at each charge that the defect held. A relaxation stops, often at its first step in the second functional, once it is predicted to gain under 4 meV more in the first or 8 meV in the second, and that gain is counted. One that runs out of steps may have up to 50 meV left. The size correction (after Kumagai and Oba) uses a static permittivity of 7.1 to 7.3 by axis. Of three sites it is on the one that is lowest at a charge of +2, by 1.06 and 1.45 eV in PBEsol. Its other charges were started only there, and on another site its levels may differ. Of the eight sites that O has, only three were calculated.", "VASP then ran DD-RSH-CAM on three of the defect's structures and on the perfect cell, with the atoms held. Those are the states that were stable in r²SCAN or might become so, and the hybrid hasn't tested any other charge. The valence-band top is the perfect cell's highest level, moved by r²SCAN's step from its k-point to the true top, and the gap of 7.8 eV is DD-RSH-CAM's by our DFT code. DD-RSH-CAM's share of exact exchange falls from 100% at short range to 35% at long range, which is the inverse of the crystal's electronic permittivity, and is half way between at 0.4 Å.", "As the Fermi level rises through the gap, the defect's charge goes from +2 to 0. (+2/0) lies 4.05 eV above the valence-band top and 3.76 eV below the conduction-band bottom. It takes more than one electron at once (negative U), and there the charge +1 lies 0.65 eV higher. No negative state was found to be stable in the gap.", "Counting from the valence-band top, the study from r²SCAN's energies, in HSE06's gap of 5.3 eV, has (+2/0) at 2.32 eV. That puts (+2/0) 3.00 eV below HSE06's conduction-band bottom.", "At a charge of +2, one Ga atom nearby moves 1.5 Å away from the site, and then has 4 O at 1.79 to 2.03 Å. At a charge of 0, its nearest Ge (at first 1.75 Å away) moves about 0.3 Å inwards, and its nearest Ga (at first 1.84 Å away) moves about 0.25 Å inwards.", "At a charge of 0, DD-RSH-CAM leaves a force of 1.4 eV/Å, net of any in the perfect cell, on an atom, so that state might gain up to some tenths of an eV by relaxing.", "No run was made at a negative charge, since the search stops where PBEsol shows no level of the defect's own for more electrons, so such a state isn't ruled out.", "The remaining notes are on the crystal's structure and ground state.", "An estimate puts this formula's other structure higher. It rests on a stored DFT result in our DFT code's r²SCAN+rVV10, shifted by a fit to the scale of our DFT code's r²SCAN. Only the shift depends on a structure that a learned potential relaxed."]}, "run_times": {"this_property": ["Our DFT code, r²SCAN DFPT permittivity and Born charges with their ground state (52 atoms, 16 k-points, further k-points of its own for the field's response): 69 s on 16 vCPUs (AMD EPYC).", "Our DFT code, RPA@r²SCAN dielectric matrix at one q-point with its ground state (52 atoms, 1 k-point, 3,422 empty bands, 100 eV screening cutoff): 4.3 min on 16 vCPUs (AMD EPYC).", "Our DFT code, DD-RSH-CAM single point (52 atoms, 8 k-points): 4.7 min on 32 vCPUs (AMD EPYC).", "Our DFT code, DD-RSH-CAM's screened stand-in single point with band energies (52 atoms, 8 k-points, bands at 1 k-point): 4.8 min on 32 vCPUs (AMD EPYC).", "Our DFT code, r²SCAN single point (52 atoms, 16 k-points): 18 s on 16 vCPUs (AMD EPYC).", "Our DFT code, HSE06 single point with band energies (52 atoms, 8 k-points, bands at 1 k-point): 3.6 min on 32 vCPUs (AMD EPYC).", "Our DFT code, r²SCAN single point with band energies (52 atoms, 24 k-points, bands at 4 k-points): 23 s on 16 vCPUs (AMD EPYC).", "Our DFT code, r²SCAN DFPT Γ-point phonons, permittivity and Born charges with their ground state (52 atoms, 16 k-points, further k-points of its own for the field's response): 4.8 min on 16 vCPUs (AMD EPYC).", "pydefect, finite-size charge corrections, 10 runs: 2 s each on 4 vCPUs, summing to 20 s.", "Its runs, timed or not, include those on the perfect crystal, and the semilocal search for the defect's structures."]}}